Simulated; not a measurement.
{"series": "Core levels of the products of the adsorption of fluorinating gases on Si(100)-(2×1), with one H on each dimer atom", "what_changes": "the gas", "about": "These values are gathered from the members' own records, and the series may have further members that aren't given here. A pair of members is compared in the methods that have both. The methods disagree on it if two put it in opposite orders, each by more than any stated margin, and it's otherwise too close to tell if one is within that margin. Signs are counted likewise. A percentage is null where the mean size is within the margin. Agreement between methods doesn't show that they're right.", "quantities": [{"quantity": "F 1s binding energy from the clean face's vacuum level, in eV", "methods_and_checks": ["Plane-wave PAW DFT in VASP 6.6.1, as the difference of total energies with and without a core hole, corrected on a surface for the hole's periodic images. Each functional takes the same structure, which r²SCAN+rVV10 in our DFT code relaxed, mostly from a learned potential's proposal. Each element's binding energies are tied to one measured line, so the functionals' agreement on their size shows little, and it's their changes between members that test them. The runs have a frozen core, and on our test molecules r²SCAN's 2p shifts of Al, Si, P and S were on average 6 to 7% larger than all-electron PySCF's, by up to 0.6 eV, and some metals' were off by as large a share or more. A small shift whose initial- and final-state parts nearly cancel can be off by a larger one. A member with unlike atoms of an element gives the sort that its note names. Unless the quantity names an element, that atom can be of another element from one member to the next, as the one that binds comes first. Outside metals each face has its own zero, its vacuum level, so a change of binding energy between faces includes that of their potentials, and spectra wouldn't show it as it stands. Members can differ in their site and coverage, and their own records have the known errors."], "members": [{"member": "F2", "note": "1s of F, bonded to Si of the surface", "r²SCAN": 690.72, "HSE06": 690.61, "PBEsol": 690.63}, {"member": "NF3", "note": "1s of F, bonded to Si of the surface", "r²SCAN": 690.96, "HSE06": 690.87, "PBEsol": 690.87}, {"member": "SF4", "note": "1s of F, bonded to Si of the surface; its sort is unchecked against measurements", "r²SCAN": 690.23, "HSE06": 690.13, "PBEsol": 690.18}, {"member": "SF6", "note": "1s of F, bonded to Si of the surface; its sort is unchecked against measurements", "r²SCAN": 690.76, "HSE06": 690.66, "PBEsol": 690.65}, {"member": "ClF3", "note": "1s of F, bonded to Si of the surface", "r²SCAN": 690.72, "HSE06": 690.59, "PBEsol": 690.61}, {"member": "XeF2", "note": "1s of F, bonded to Si of the surface; its sort is unchecked against measurements", "r²SCAN": 690.27, "HSE06": 690.16, "PBEsol": 690.2}], "agreement": {"margin": 0.1, "all methods": {"on_each_member's_sign": {"agree": 6, "disagree": 0}, "on_each_pair's_order": {"agree": 11, "disagree": 0, "too_close_to_tell": 4}}, "HSE06 against r²SCAN": {"on_each_member's_sign": {"agree": 6, "disagree": 0}, "on_each_pair's_order": {"agree": 11, "disagree": 0, "too_close_to_tell": 4}, "mean_difference": -0.107, "mean_absolute_difference_as_percent_of_the_mean_size": 0.0, "mean_absolute_difference_in_changes_between_members_as_percent_of_their_mean_size": 4.7}, "PBEsol against r²SCAN": {"on_each_member's_sign": {"agree": 6, "disagree": 0}, "on_each_pair's_order": {"agree": 11, "disagree": 0, "too_close_to_tell": 4}, "mean_difference": -0.0867, "mean_absolute_difference_as_percent_of_the_mean_size": 0.0, "mean_absolute_difference_in_changes_between_members_as_percent_of_their_mean_size": 8.2}}}, {"quantity": "shift of the named atom's line from the free molecule's, in eV", "methods_and_checks": ["Plane-wave PAW DFT in VASP 6.6.1, as the difference of total energies with and without a core hole, corrected on a surface for the hole's periodic images. Each functional takes the same structure, which r²SCAN+rVV10 in our DFT code relaxed, mostly from a learned potential's proposal. Each element's binding energies are tied to one measured line, so the functionals' agreement on their size shows little, and it's their changes between members that test them. The runs have a frozen core, and on our test molecules r²SCAN's 2p shifts of Al, Si, P and S were on average 6 to 7% larger than all-electron PySCF's, by up to 0.6 eV, and some metals' were off by as large a share or more. A small shift whose initial- and final-state parts nearly cancel can be off by a larger one. A member with unlike atoms of an element gives the sort that its note names. Unless the quantity names an element, that atom can be of another element from one member to the next, as the one that binds comes first. Outside metals each face has its own zero, its vacuum level, so a change of binding energy between faces includes that of their potentials, and spectra wouldn't show it as it stands. Members can differ in their site and coverage, and their own records have the known errors."], "members": [{"member": "F2", "note": "1s of F, bonded to Si of the surface; counted from free F2's F bonded to F", "r²SCAN": -6.03, "HSE06": -6.12, "PBEsol": -6.22}, {"member": "NF3", "note": "1s of F, bonded to Si of the surface; counted from free NF3's F bonded to N", "r²SCAN": -3.84, "HSE06": -3.98, "PBEsol": -3.9}, {"member": "SF4", "note": "2p3/2 of S in F2S, bonded to 2 F, and to 2 Si of the surface; counted from free SF4's S bonded to 4 F; its own record has a doubt; its sort is unchecked against measurements. Its energy was slow to settle, probably as electrons drifted into a level that the hole pulls down, so every functional's value may include some or all of that transfer.", "r²SCAN": -8.37, "HSE06": -8.56, "PBEsol": -8.14}, {"member": "SF6", "note": "1s of F, bonded to Si of the surface; counted from free SF6's F bonded to S; its sort is unchecked against measurements", "r²SCAN": -4.12, "HSE06": -4.23, "PBEsol": -4.14}, {"member": "ClF3", "note": "2p3/2 of Cl, bonded to Si of the surface; counted from free ClF3's Cl bonded to 3 F", "r²SCAN": -8.96, "HSE06": -9.36, "PBEsol": -8.79}, {"member": "XeF2", "note": "1s of F, bonded to Si of the surface; counted from free XeF2's F bonded to Xe; its sort is unchecked against measurements", "r²SCAN": -1.08, "HSE06": -1.06, "PBEsol": -1.26}], "agreement": {"margin": 0.1, "all methods": {"on_each_member's_sign": {"agree": 6, "disagree": 0}, "on_each_pair's_order": {"agree": 15, "disagree": 0}}, "HSE06 against r²SCAN": {"on_each_member's_sign": {"agree": 6, "disagree": 0}, "on_each_pair's_order": {"agree": 15, "disagree": 0}, "mean_difference": -0.152, "mean_absolute_difference_as_percent_of_the_mean_size": 2.9, "mean_absolute_difference_in_changes_between_members_as_percent_of_their_mean_size": 4.4}, "PBEsol against r²SCAN": {"on_each_member's_sign": {"agree": 6, "disagree": 0}, "on_each_pair's_order": {"agree": 15, "disagree": 0}, "mean_difference": -0.00833, "mean_absolute_difference_as_percent_of_the_mean_size": 2.6, "mean_absolute_difference_in_changes_between_members_as_percent_of_their_mean_size": 5.8}}}, {"quantity": "shift from the substrate's own line, of a surface atom that the species has changed, in eV", "methods_and_checks": ["Plane-wave PAW DFT in VASP 6.6.1, as the difference of total energies with and without a core hole, corrected on a surface for the hole's periodic images. Each functional takes the same structure, which r²SCAN+rVV10 in our DFT code relaxed, mostly from a learned potential's proposal. Each element's binding energies are tied to one measured line, so the functionals' agreement on their size shows little, and it's their changes between members that test them. The runs have a frozen core, and on our test molecules r²SCAN's 2p shifts of Al, Si, P and S were on average 6 to 7% larger than all-electron PySCF's, by up to 0.6 eV, and some metals' were off by as large a share or more. A small shift whose initial- and final-state parts nearly cancel can be off by a larger one. A member with unlike atoms of an element gives the sort that its note names. Unless the quantity names an element, that atom can be of another element from one member to the next, as the one that binds comes first. Outside metals each face has its own zero, its vacuum level, so a change of binding energy between faces includes that of their potentials, and spectra wouldn't show it as it stands. Members can differ in their site and coverage, and their own records have the known errors."], "members": [{"member": "F2", "note": "2p3/2 of surface Si bonded to 2 Si, and to 2 F of the species", "r²SCAN": 2.33, "HSE06": 2.33, "PBEsol": 2.08}, {"member": "NF3", "note": "2p3/2 of surface Si bonded to Si, and to 2 F and N of the species", "r²SCAN": 3.07, "HSE06": 3.07, "PBEsol": 2.74}, {"member": "SF4", "note": "2p3/2 of surface Si bonded to 2 Si, and to 2 F of the species; its sort is unchecked against measurements", "r²SCAN": 2.29, "HSE06": 2.31, "PBEsol": 2.07}, {"member": "SF6", "note": "2p3/2 of surface Si bonded to 2 Si, and to 2 F of the species; its sort is unchecked against measurements", "r²SCAN": 2.38, "HSE06": 2.39, "PBEsol": 2.12}, {"member": "ClF3", "note": "2p3/2 of surface Si bonded to H and Si, and to 2 F of the species", "r²SCAN": 2.55, "HSE06": 2.53, "PBEsol": 2.27}, {"member": "XeF2", "note": "2p3/2 of surface Si bonded to H and 2 Si, and to F of the species; its sort is unchecked against measurements", "r²SCAN": 1.38, "HSE06": 1.36, "PBEsol": 1.2}], "agreement": {"margin": 0.1, "all methods": {"on_each_member's_sign": {"agree": 6, "disagree": 0}, "on_each_pair's_order": {"agree": 12, "disagree": 0, "too_close_to_tell": 3}}, "HSE06 against r²SCAN": {"on_each_member's_sign": {"agree": 6, "disagree": 0}, "on_each_pair's_order": {"agree": 12, "disagree": 0, "too_close_to_tell": 3}, "mean_difference": -0.00167, "mean_absolute_difference_as_percent_of_the_mean_size": 0.5, "mean_absolute_difference_in_changes_between_members_as_percent_of_their_mean_size": 3.1}, "PBEsol against r²SCAN": {"on_each_member's_sign": {"agree": 6, "disagree": 0}, "on_each_pair's_order": {"agree": 12, "disagree": 0, "too_close_to_tell": 3}, "mean_difference": -0.253, "mean_absolute_difference_as_percent_of_the_mean_size": 10.9, "mean_absolute_difference_in_changes_between_members_as_percent_of_their_mean_size": 10.1}}}, {"quantity": "S 2p3/2 binding energy from the clean face's vacuum level, in eV", "methods_and_checks": ["Plane-wave PAW DFT in VASP 6.6.1, as the difference of total energies with and without a core hole, corrected on a surface for the hole's periodic images. Each functional takes the same structure, which r²SCAN+rVV10 in our DFT code relaxed, mostly from a learned potential's proposal. Each element's binding energies are tied to one measured line, so the functionals' agreement on their size shows little, and it's their changes between members that test them. The runs have a frozen core, and on our test molecules r²SCAN's 2p shifts of Al, Si, P and S were on average 6 to 7% larger than all-electron PySCF's, by up to 0.6 eV, and some metals' were off by as large a share or more. A small shift whose initial- and final-state parts nearly cancel can be off by a larger one. A member with unlike atoms of an element gives the sort that its note names. Unless the quantity names an element, that atom can be of another element from one member to the next, as the one that binds comes first. Outside metals each face has its own zero, its vacuum level, so a change of binding energy between faces includes that of their potentials, and spectra wouldn't show it as it stands. Members can differ in their site and coverage, and their own records have the known errors."], "members": [{"member": "SF4", "note": "2p3/2 of S in F2S, bonded to 2 F, and to 2 Si of the surface; its own record has a doubt; its sort is unchecked against measurements. Its energy was slow to settle, probably as electrons drifted into a level that the hole pulls down, so every functional's value may include some or all of that transfer.", "r²SCAN": 169.04, "HSE06": 169.2, "PBEsol": 168.91}, {"member": "SF6", "note": "2p3/2 of S in F4S (which has no bond to the surface), bonded to 4 F; its own record has a doubt; its sort is unchecked against measurements. Its energy was slow to settle, probably as electrons drifted into a level that the hole pulls down, so every functional's value may include some or all of that transfer.", "HSE06": 174.65, "PBEsol": 173.69}]}]}